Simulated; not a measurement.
{"formula": "BiCuOSe", "space_group": "P4/nmm", "property": "relaxed structure and ground state", "method": {"name": "revPBE+D3", "program": "dft", "in_general": "The crystal is relaxed with density functional theory in a plane-wave PAW code, using revPBE+D3, with spin. That is revPBE, a GGA functional, with the D3(BJ) correction for dispersion forces. DFT starts from a learned potential's guess (PET-MAD or PET-OMat) where that lies near the starting structure, and from the starting structure too where the guess goes far. A few collinear magnetic orders are tried wherever a moment survives, and the relaxation keeps the starting symmetry unless such an order lowers it. All this is at 0 K, for perfectly ordered crystals, without zero-point energy, spin–orbit coupling or a Hubbard U.", "caveats": ["Spin–orbit coupling, which is left out, may narrow or close this gap. In our tests on 266 insulators with bismuth, pooled over methods from PBE and r²SCAN to hybrids and G₀W₀, it took 0.45 eV off the gap in the median, and up to 1.7."]}, "structure": {"origin_choice": 2, "cell": {"a": 3.899, "c": 8.784}, "sites": [["Bi", "2c", 0.25, 0.25, 0.355], ["Cu", "2a", 0.75, 0.25, 0], ["O", "2b", 0.75, 0.25, 0.5], ["Se", "2c", 0.25, 0.25, 0.8241]], "relaxed_in": "revPBE+D3", "starting_structure": "a calculated one from the Materials Project", "before_relaxation": {"space_group": "P4/nmm", "origin_choice": 2, "cell": {"a": 3.95, "c": 9.068}, "sites": [["Bi", "2c", 0.25, 0.25, 0.3602], ["Cu", "2a", 0.75, 0.25, 0], ["O", "2b", 0.75, 0.25, 0.5], ["Se", "2c", 0.25, 0.25, 0.8272]]}}, "values": {"volume_Å3_per_atom": 16.69, "density_g_per_cm3": 9.14, "formation_energy_eV_per_atom": -0.656, "band_gap_eV": 0.5, "least_direct_gap_eV": 0.67, "magnetic_order": "none"}, "notes_on_the_results": {"notes": ["Relaxed BiCuOSe: space group P4/nmm, 8 atoms in the primitive cell, 16.69 Å³ per atom, 9.14 g/cm³", "Neighbours: Bi has 4 O at 2.33 Å and 4 Se at 3.17 Å [BiO₄Se₄ square antiprism]. Cu has 4 Se at 2.49 Å and 4 Cu at 2.76 Å [CuSe₄ tetrahedron, angles 103 to 113°]. O has 4 Bi at 2.33 Å. Se has 4 Cu at 2.49 Å and 4 Bi at 3.17 Å. The shortest Bi–Cu distance is 3.68 Å and Bi–Bi 3.75 Å.", "Formation energy: −0.656 eV per atom, from rhombohedral Bi (space group R-3m), fcc Cu (space group Fm-3m), O₂ molecules and trigonal Se (space group P3_121).", "Magnetism: no moments survive from a start with parallel spins.", "Band gap (revPBE+D3): 0.50 eV, indirect, from a point near k = (0.19, 0.17, 0) to Z. The least direct gap is 0.67 eV, at Z. Spin–orbit coupling, which is left out, may narrow or close this gap. In our tests on 266 insulators with bismuth, pooled over methods from PBE and r²SCAN to hybrids and G₀W₀, it took 0.45 eV off the gap in the median, and up to 1.7. Here k is in the reciprocal axes of the conventional cell."]}, "run_times": {"this_calculation": ["revPBE+D3 single point, 2 runs (8 atoms): 7 s (64 k-points, spin-polarised) and 11 s (512 k-points) on 4 vCPUs (AMD EPYC).", "revPBE+D3 relaxation, 2 runs (8 atoms): 14 s (128 k-points, 7 steps) and 17 s (294 k-points, 5 steps) on 4 vCPUs (AMD EPYC).", "revPBE+D3 single point with band energies, 3 runs (8 atoms, 192 k-points): from 5 s (bands at 15 k-points) to 7 s (bands at 18 k-points) on 4 vCPUs (AMD EPYC), summing to 19 s.", "s-dftd3, D3 dispersion energies at several volumes (8 atoms): 1 s on 4 vCPUs (AMD EPYC).", "Together these used 4.6 vCPU-minutes."]}}